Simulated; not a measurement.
{"formula": "BaAgScTe2Se", "space_group": "Cmcm", "property": "point defect", "of": {"defect": "Se vacancy"}, "method": {"name": "DD-RSH-CAM supercell at one k-point, with the atoms held where r²SCAN+rVV10 left them after a search in PBEsol, and corrected for its size", "program": "VASP 6.6.1, with our DFT code for the band gap and the permittivities, and pydefect 0.10.1 for the correction", "known_error": "Seven anion vacancies' levels were 0.2 eV from measured ones on average."}, "notes": ["The remaining notes are on the crystal's structure and ground state.", "r²SCAN+rVV10 puts Cu's and Ag's filled d levels too high, so such a compound's gap is typically 0.6 to 1.1 eV too narrow, and can close.", "With spin–orbit coupling a gap in r²SCAN+rVV10 is usually too narrow, so it needn't be nearer the real one than the gap without."], "caution": "Some of these results are doubtful; see the notes after them.", "structure": {"cell": {"a": 4.347, "b": 14.564, "c": 10.768}, "sites": [["Ag", "4c", 0, 0.472, 0.25], ["Ba", "4c", 0, 0.7425, 0.25], ["Sc", "4a", 0, 0, 0], ["Te", "8f", 0, 0.3635, 0.0432], ["Se", "4c", 0, 0.0722, 0.25]], "relaxed_in": "r²SCAN+rVV10", "starting_structure": "a calculated one from the Open Quantum Materials Database"}, "values": {"host_band_gap_eV": 1.43, "stable_charges": [2, 1, 0], "further_charges_may_be_stable": true, "transition_levels": [{"charges": "+2/+1", "above_valence_band_eV": 0.48, "below_conduction_band_eV": 0.95}, {"charges": "+1/0", "above_valence_band_eV": 0.55, "below_conduction_band_eV": 0.88}]}, "ground_state": {"method": "r²SCAN+rVV10", "program": "our DFT code", "energy_above_hull_meV_per_atom": 46, "magnetic_order": "none"}, "notes_on_the_results": {"notes": ["By its imaginary polar vibration the perfect crystal would distort at 0 K, and these numbers are for the undistorted form.", "Charges from +2 to 0 were calculated, in a supercell of 48 atoms whose images lie 9.8 Å apart. There, at one mean-value k-point, away from Γ, VASP relaxed six defect structures with PBEsol, and then, with r²SCAN+rVV10, the best at each charge that the defect held. A relaxation stops, often at its first step in the second functional, once it is predicted to gain under 4 meV more in the first or 8 meV in the second, and that gain is counted. One that runs out of steps may have up to 50 meV left. The size correction (after Kumagai and Oba) uses a static permittivity taken as 15 to over 200 by axis. In our DFT code's perturbation theory with r²SCAN a polar vibration is imaginary, at 23i cm⁻¹, so the crystal has no static permittivity of its own, and that vibration is taken as real and very soft.", "VASP then ran DD-RSH-CAM on three of the defect's structures and on the perfect cell, with the atoms held. Those are the states that were stable in r²SCAN or might become so, and the hybrid hasn't tested any other charge. The valence-band top is the perfect cell's highest level, moved by r²SCAN's step from its k-point to the true top, and the gap of 1.4 eV is DD-RSH-CAM's by our DFT code. These values leave out spin–orbit coupling, which narrows the ground state's gap by 0.15 eV. DD-RSH-CAM's share of exact exchange falls from 100% at short range to 11% at long range, which is the inverse of the crystal's electronic permittivity, and is half way between at 0.4 Å.", "As the Fermi level rises through the gap, the defect's charge goes from +2 to +1, then 0. (+2/+1) lies 0.48 eV above the valence-band top and 0.95 eV below the conduction-band bottom. (+1/0) lies 0.55 eV above the valence-band top and 0.88 eV below the conduction-band bottom. No negative state was found to be stable in the gap.", "Counting from the valence-band top, the study from r²SCAN+rVV10's energies, in HSE06's gap of 1.2 eV, has (+2/+1) at 0.25 eV; (+1/0) at 0.26 eV. That puts (+2/+1) 0.99 eV and (+1/0) 0.98 eV below HSE06's conduction-band bottom.", "At a charge of +2, its 2 nearest Ag (at first 2.62 Å away) move about 0.2 Å outwards, and its 2 nearest Sc (at first 2.89 Å away) move about 0.45 Å outwards. At a charge of +1, with one unpaired electron and 71% of the atoms' spin on two Ag, two Sc and three Te, its 2 nearest Ag (at first 2.62 Å away) move about 0.7 Å inwards, and its 2 nearest Sc (at first 2.89 Å away) move about 0.35 Å outwards. At a charge of 0, its 2 nearest Ag (at first 2.62 Å away) move about 0.85 Å inwards, and its 2 nearest Sc (at first 2.89 Å away) move about 0.2 Å outwards.", "No run was made at a negative charge, since the search stops where PBEsol shows no level of the defect's own for more electrons, so such a state isn't ruled out.", "The charge +1 is stable by only 0.04 eV, which is within this method's error, so it may not be stable at all."]}, "run_times": {"this_property": ["Our DFT code, r²SCAN DFPT permittivity and Born charges with their ground state (12 atoms, 80 k-points, 675-point k-mesh for the density and further k-points of its own for the field's response): 3.0 min on 16 vCPUs (AMD EPYC).", "Our DFT code, RPA@r²SCAN dielectric matrix at one q-point with its ground state (12 atoms, 3 k-points, 1,422 empty bands, 150 eV screening cutoff): 36 s on 16 vCPUs (AMD EPYC).", "Our DFT code, DD-RSH-CAM single point (12 atoms, 48 k-points): 2.9 min on 16 vCPUs (Intel Xeon).", "Our DFT code, DD-RSH-CAM's screened stand-in single point with band energies (12 atoms, 48 k-points, bands at 1 k-point): 3.0 min on 16 vCPUs (Intel Xeon).", "Our DFT code, r²SCAN single point, 2 runs (12 atoms): 11 s (48 k-points) and 18 s (120 k-points) on 4 vCPUs (AMD EPYC).", "Our DFT code, r²SCAN single point with band energies (12 atoms, 80 k-points, bands at 101 k-points): 14 s on 16 vCPUs (AMD EPYC).", "Our DFT code, r²SCAN single point with band energies, 2 runs (12 atoms): 19 s (80 k-points, bands at 18 k-points) and 27 s (81 k-points, bands at 4 k-points) on 4 vCPUs.", "Our DFT code, HSE06 single point with band energies (12 atoms, 48 k-points, bands at 1 k-point): 3.4 min on 16 vCPUs (Intel Xeon).", "Our DFT code, HSE06 single point (12 atoms, 48 k-points): 2.3 min on 16 vCPUs (Intel Xeon).", "Our DFT code, r²SCAN DFPT Γ-point phonons, permittivity and Born charges with their ground state (12 atoms, 80 k-points, 675-point k-mesh for the density and further k-points of its own for the field's response): 9.8 min on 16 vCPUs (Intel Xeon).", "Our DFT code, r²SCAN DFPT Γ-point phonons with their ground state (12 atoms, 288 k-points): 4.5 min on 16 vCPUs (Intel Xeon).", "pydefect, finite-size charge corrections, 8 runs: 2 to 4 s each on 4 vCPUs, summing to 24 s.", "Its runs, timed or not, include those on the perfect crystal, and the semilocal search for the defect's structures."]}}